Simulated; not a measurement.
{"formula": "CaRhAs", "space_group": "I4/mmm", "property": "plasma frequency and Fermi velocity", "method": {"name": "r²SCAN", "program": "The DFT code and BoltzTraP2 26.3.1", "known_error": "In our tests on 28 metals, its plasma frequencies missed the measured ones by 13% in the median and were mostly too high, most of all in the magnets Fe and FeSn, at 1.7 and 2.6 times the measured."}, "notes": ["BoltzTraP2 interpolated the bands from 1066 irreducible k-points. The sums over the Fermi surface are at 300 K, without spin–orbit coupling. The plasma frequency is Drude's, unscreened. All electrons are taken to have one mean free path λ, which isn't calculated. Correlations that make electrons heavier are left out."], "caution": "The crystal's structure or ground state is in some doubt; see the notes after the results.", "values": {"plasma_frequency_eV": 3.33, "rms_fermi_velocity_1e5_m_per_s": 3.91, "resistivity_times_mean_free_path_1e-16_ohm_m2": 18.4, "lowest_plasma_frequency_eV": 1.79, "highest_plasma_frequency_eV": 3.87, "resistivity_times_mean_free_path_along_best_axis_1e-16_ohm_m2": 13.8, "resistivity_times_mean_free_path_along_worst_axis_1e-16_ohm_m2": 57.5}, "structure": {"cell": {"a": 4.136, "c": 13.734}, "sites": [["Ca", "4e", 0, 0, 0.1559], ["Rh", "4c", 0, 0.5, 0], ["As", "4e", 0, 0, 0.3872]], "relaxed_in": "r²SCAN", "starting_structure": "a calculated one from the Alexandria database"}, "ground_state": {"method": "r²SCAN", "program": "dft", "energy_above_hull_meV_per_atom": 23, "magnetic_order": "none"}, "notes_on_the_results": {"notes": ["The plasma frequency is 3.87 eV in the ab plane and 1.79 along c, with a root mean square of 3.33. On their own k-mesh, these sums have 0.54 states per eV and atom at the Fermi level.", "The resistivity times λ is 13.8 × 10⁻¹⁶ Ω m² in the ab plane and 57.5 along c, with a harmonic mean of 18.4.", "The remaining notes are on the crystal's structure and ground state.", "Another structure of this formula, one from Alexandria in space group P-62m, lies 9 meV per atom below the crystal."]}, "run_times": {"this_property": ["r²SCAN single point with band energies, 2 runs (6 atoms, 400 k-points): 12 s (bands at 87 k-points) and 23 s (bands at 161 k-points) on 4 vCPUs (Intel Xeon).", "r²SCAN single point with band energies, 5 runs (6 atoms, 400 k-points): from 9 s (bands at 320 k-points) to 14 s (bands at 1,066 k-points) on 16 vCPUs (Intel Xeon), summing to 59 s.", "BoltzTraP2, band interpolation and Boltzmann transport, 4 runs (6 atoms, 3 bands): from 3 s (161 irreducible k-points) to 8 s (1,066 irreducible k-points) on 4 vCPUs (Intel Xeon), summing to 21 s.", "Together these used 19 vCPU-minutes."]}}